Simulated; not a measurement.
{"formula": "La8NiSn2", "space_group": "C2/m", "property": "electric field gradients and quadrupole couplings", "method": {"name": "r²SCAN", "program": "our DFT code", "known_error": "In our tests on 74 crystals, 83 quadrupole couplings of various elements lay typically 10% from the measured ones, and within 25% four times in five, though small ones can be far off."}, "notes": ["The gradients are for atoms at rest. Vzz is the tensor's principal value of largest size. A coupling is the size of eQVzz/h, for the isotope's tabulated quadrupole moment Q (Stone, IAEA, INDC(NDS)-0833, 2021). A site's number counts its element's sites in the structure's order.", "Spin–orbit coupling is left out, which can move the gradients at and beside Sn. In our tests it moved some heavy elements' by next to nothing, and Bi's in Bi₂Se₃ by over half.", "The gradient at Ni is less sure than the known error says. In our repeats of gradients over 0.3 × 10²¹ V/m² that passed our other checks, our DFT code's and VASP's sizes differed by over a quarter at 17 of 48 sites of Ni and 12 of 44 of Ir, against 4% of all others."], "caution": "Some of these results are doubtful; see the notes after them.", "values": {"sites": {"La1": {"Vzz_1e21_V_per_m2": -7.2, "asymmetry": 0.56, "Vzz_axis": "at 83° to its shortest bond (to Ni)", "isotope": "139La", "quadrupole_coupling_size_MHz": 35.9, "highest_NQR_line_MHz": 7.43}, "La2": {"Vzz_1e21_V_per_m2": -11.6, "asymmetry": 0.7, "Vzz_axis": "at 17° to its shortest bond (to Ni)", "isotope": "139La", "quadrupole_coupling_size_MHz": 57.9, "highest_NQR_line_MHz": 11.8}, "La3": {"Vzz_1e21_V_per_m2": -7.04, "asymmetry": 0.12, "Vzz_axis": "towards a neighbouring Sn", "isotope": "139La", "quadrupole_coupling_size_MHz": 35.1, "highest_NQR_line_MHz": 7.51}, "La4": {"Vzz_1e21_V_per_m2": -11.8, "asymmetry": 0.11, "Vzz_axis": "at 70° to its shortest bond (to La)", "isotope": "139La", "quadrupole_coupling_size_MHz": 58.8, "highest_NQR_line_MHz": 12.6}, "Ni": {"Vzz_1e21_V_per_m2": 10.5, "asymmetry": 0.32, "isotope": "61Ni", "quadrupole_coupling_size_MHz": 41.0, "highest_NQR_line_MHz": 20.8}, "Sn": {"Vzz_1e21_V_per_m2": -5.29, "asymmetry": 0.62}}}, "structure": {"cell": {"a": 19.137, "b": 5.546, "c": 6.842, "beta": 108.97}, "sites": [["La", "4i", 0.0853, 0, 0.7647], ["La", "4i", 0.1473, 0, 0.3439], ["La", "4i", 0.2796, 0, 0.8363], ["La", "4i", 0.4961, 0, 0.7777], ["Ni", "2a", 0, 0, 0], ["Sn", "4i", 0.3327, 0, 0.3616]], "relaxed_in": "r²SCAN", "starting_structure": "a calculated one from the Alexandria database"}, "ground_state": {"method": "r²SCAN", "program": "our DFT code", "energy_above_hull_meV_per_atom": 34, "magnetic_order": "none"}, "notes_on_the_results": {"notes": ["At Ni and Sn, a coarser mesh of k-points may change the gradient by up to a quarter, or by 0.04 × 10²¹ V/m² where it is small."]}, "run_times": {"this_property": ["Our DFT code, r²SCAN single point with electric field gradients, 2 runs (11 atoms): 22 s (288 k-points) and 36 s (576 k-points) on 16 vCPUs (AMD EPYC)."]}}